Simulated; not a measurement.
{"formula": "Mg7Zn2In2", "space_group": "C2/m", "property": "optical response and colour of a metal", "method": {"name": "r²SCAN", "program": "dft", "known_error": "In our tests on 21 metals, its reflectance near 633 nm missed the measured one by 4 percentage points in the median, but by 19 to 28 in copper, TiN and AuAl₂, and in an earlier test by 38 in VN."}, "notes": ["The spectrum is that of independent particles, without local fields or spin–orbit coupling. The free electrons' damping isn't calculated, but taken as 0.1 eV. The transitions between bands are smeared by 0.1 eV, and their lifetimes, which would smooth peaks and dips, are left out.", "A reflectance is a flat surface's at normal incidence, and the colour is that of its mirror reflection in daylight. They and ε are means over polarisations. The film is free-standing and has that mean ε, and the sunlight is AM1.5G. The sphere is far smaller than the wavelength, and a value for a range is a mean over photon energy.", "The lowest plasmon is taken as the first energy at which ε₁ rises through zero with an ε₂ under 2, or under 5 if that zero is sharp. The strongest peak of energy loss can lie far higher. Over 8 eV ε₁ often grazes zero, so the plasmon can be many eV wide, and another zero could have counted. Its energy hasn't been tested against measurement."], "structure": {"cell": {"a": 7.128, "b": 8.461, "c": 8.063, "beta": 106.37}, "sites": [["Mg", "2a", 0, 0, 0], ["Mg", "4i", 0.1261, 0, 0.3831], ["Mg", "8j", 0.209, 0.3143, 0.1711], ["Zn", "4i", 0.385, 0, 0.1709], ["In", "4h", 0, 0.3108, 0.5]], "relaxed_in": "r²SCAN", "starting_structure": "a calculated one from the Alexandria database"}, "values": {"unscreened_plasma_energy_of_free_electrons_eV": 5.79, "least_unscreened_plasma_energy_over_polarisations_eV": 5.4, "polarisation_of_plasmon_and_onset": "in the direction in which the crystal conducts best", "lowest_plasmon_eV": 11.34, "interband_onset_eV": null, "reflectance_percent": {"450 nm": 87, "550 nm": 86, "633 nm": 85, "650 nm": 85}, "permittivity_at_633_nm": {"ε1": -34, "ε2": 19}, "interband_ε2": {"0.5 eV": 188, "0.75 eV": 112, "1 eV": 82, "1.25 eV": 52, "1.5 eV": 37, "2 eV": 18, "3 eV": 4.9, "5 eV": 0.98}, "plasmonic_quality_−ε1/ε2_at_633_nm": 1.7, "colour_CIELAB": {"L*": 94, "a*": 0, "b*": -1, "C*": 1}, "sunlight_absorbed_by_an_opaque_piece_percent": 15, "daylight_through_a_10_nm_film_percent": 16, "width_of_hyperbolic_range_eV": 0.0, "absorption_of_a_small_sphere_in_water_um2_per_um3": {"400 to 700 nm": 5.6, "700 to 1350 nm": 1.5}, "mean_interband_ε2_from_800_to_2500_nm": 86}, "ground_state": {"method": "r²SCAN", "program": "dft", "energy_above_hull_meV_per_atom": 76, "magnetic_order": "none"}, "notes_on_the_results": {"notes": ["The free electrons' plasma energy is 5.79 eV (6.3 along c, 5.7 along b and 5.4 perpendicular to the bc plane). The plasmon is given for light polarised in the direction in which the crystal conducts best. With the transitions between bands, the lowest plasmon lies at 11.34 eV, where that polarisation's ε₁ rises through zero and ε₂, with the free electrons' part, is 0.15.", "For light polarised in the direction in which the crystal conducts best, the ε₂ of the transitions between bands is already over 1 at 0.3 eV, the lowest energy that is looked at, so no onset is given. But it falls under 1 higher up. Counting only energies below 5 eV, it stays there longest from 4.70 eV, and that stretch lasts up to 20 eV, as far as is looked. A clear window, in which it stays under 1 just above the plasmon, is looked for only where the plasmon lies under 5 eV.", "At 633 nm, depending on the polarisation, the reflectance runs from 83 to 88%, a contrast of 5 points.", "The absorption of a small sphere of it in water has no strong, clear peak between 0.5 and 5 eV, but rises to 173 μm² per μm³ by 5 eV. The sphere's plasmon needs ε₁ near −3.5 and a small ε₂."]}, "run_times": {"this_property": ["r²SCAN single point with independent-particle optics (11 atoms, 300 k-points, 129 bands, k·p interpolation between the k-points): 54 s on 16 vCPUs (AMD EPYC)."]}}